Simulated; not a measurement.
{"formula": "La6Ga2Al", "space_group": "Immm", "property": "magnetic ground state among collinear orders", "method": {"name": "r²SCAN", "program": "dft", "known_error": "On metals with no moment on V to Ni or in an f shell in our tests, it told rightly whether a magnet has a net moment or is an antiferromagnet in 4 of 7, gave moments to 7 of 18 that have no magnetic order, and made weak magnets' moments several times too large. Its competing phases and elements may have used any of our builds. Put on one zero, their energies agreed within 0.13 meV per atom in nine of ten, but about one magnetic run in fifty ended in another state."}, "notes": ["The moments are spins alone, and a site's is that within a sphere whose radius is about 0.4 of its atom's shortest bond.", "A label such as La2 counts that element's sites, in the structure's order.", "The polarisation is averaged over about 0.1 eV."], "caution": "Some of these results are doubtful; see the notes after them.", "values": {"magnetic_order": "ferromagnetic", "kind_of_order_is_decided_in_this_method": false, "net_moment_μB_per_formula_unit": 0.63, "magnetisation_T": 0.026, "site_moments_μB": {"La2": 0.06, "La3": 0.04, "Al1": -0.04}, "spin_polarisation_at_fermi_level_percent": 3, "list_of_orders": [{"order": "parallel spins", "energy_meV_per_magnetic_atom": -3.0}, {"order": "no moments", "energy_meV_per_magnetic_atom": 0}]}, "structure": {"cell": {"a": 10.138, "b": 10.382, "c": 10.929}, "sites": [["La", "8l", 0, 0.306, 0.2496], ["La", "8m", 0.2031, 0, 0.1694], ["La", "8n", 0.272, 0.3272, 0], ["Ga", "4g", 0, 0.1569, 0], ["Ga", "4i", 0, 0, 0.3814], ["Al", "2b", 0, 0.5, 0.5], ["Al", "2d", 0.5, 0, 0.5]], "relaxed_in": "r²SCAN", "starting_structure": "a calculated one from the Alexandria database"}, "ground_state": {"method": "r²SCAN", "program": "dft", "energy_above_hull_meV_per_atom": 49}, "notes_on_the_results": {"notes": ["By their coarse meshes of k-points, the list's energies can be several meV off.", "The magnetic order is undecided, since the lowest states are too close to rank with confidence. One of them has no moments, and the values are for another. DFT often gives a metal weak moments that the real one lacks, so this one's may not be real.", "No state is clearly lower than this one, of those found from seven collinear starts. The list's distances and energies, per magnetic atom, are from rougher runs with fewer k-points, on the structure relaxed from parallel spins. With the full k-points, and relaxed only where that promised a gain, the best other state lies 2.0 meV per magnetic atom higher. One rougher run, whose opposed spins are slight within the atomic spheres, ended 1.9 meV per magnetic atom above parallel spins, and isn't counted among the other states. The atoms that count as magnetic here are 2/3 of the La."]}}